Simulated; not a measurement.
{"formula": "Rb2BiSbO4", "space_group": "C2", "property": "relaxed structure and formation energy", "method": {"name": "r²SCAN", "program": "dft", "known_error": "On oxides and halides in our tests, it missed measured formation enthalpies by 0.07 eV per atom and volumes by 1% on average. Its competing phases and elements may have used any of our builds. Put on one zero, their energies agreed within 0.13 meV per atom in nine of ten, but about one magnetic run in fifty ended in another state."}, "notes": ["A learned potential took the relaxation's first steps, and DFT finished it. No distortion of lower symmetry was looked for, except any that an order of spins or orbitals brings, so the crystal may be unstable against one.", "The values with spin–orbit coupling rest on a further run, with no atom moved. All the others leave it out. In our tests on four compounds of Pb, formation energies lay 0.12 eV per atom below measured enthalpies on average without the coupling, and 0.03 below with it.", "The hull is built from a list of measured and predicted phases of these elements, in the same method. Most of those were relaxed by a learned potential and then loosely by DFT, which in a few left the potential's cell as it was.", "Without spin–orbit coupling, which lowers free atoms of Tl, Pb, Bi and Po, the cohesive energy is too high.", "A label such as Rb1 counts that element's sites, in the structure's order.", "The formation energy is relative to bcc Rb, rhombohedral Bi, rhombohedral Sb and O₂ molecules.", "Our list of phases has no other structure of this formula, so none was compared.", "With spin–orbit coupling a gap in r²SCAN is usually too narrow, so it needn't be nearer the real one than the gap without."], "values": {"formation_energy_eV_per_atom": -1.549, "energy_above_hull_meV_per_atom": 7, "cohesive_energy_eV_per_atom": 3.76, "band_gap_eV": 2.38, "gap_is_direct": true, "least_direct_gap_eV": 2.38, "density_g_per_cm3": 5.55, "volume_Å3_per_atom": 21.16, "magnetic_order": "none", "formation_energy_with_spin_orbit_eV_per_atom": -1.501, "band_gap_with_spin_orbit_eV": 2.23, "least_direct_gap_with_spin_orbit_eV": 2.25, "dimensions_of_bonding": 3, "is_polar": true, "nearest_neighbours_Å": {"Sb–O": 1.96, "Bi–O": 2.09, "Rb–O": 2.82}, "neighbours": {"Rb1": "6 O (2 at 2.82, 2 at 3.01 and 2 at 3.08 Å)", "Rb2": "6 O (2 at 2.84, 2 at 2.97 and 2 at 3.17 Å)", "Bi": "4 O (2 at 2.09 and 2 at 2.31 Å) [BiO₄, all to one side, with angles of 76, 91, 101 and 159°]", "Sb": "4 O (2 at 1.96 and 2 at 2.20 Å, the nearest two 103° apart) [SbO₄, all to one side, with angles of 81, 89, 103 and 164°]", "O1": "1 Sb at 1.96 Å, 1 Bi at 2.31 Å (Sb–O–Bi 102°) and 3 Rb (1 at 2.82, 1 at 2.97 and 1 at 3.17 Å)", "O2": "1 Bi at 2.09 Å, 1 Sb at 2.20 Å (Bi–O–Sb 102°) and 3 Rb (1 at 2.84, 1 at 3.01 and 1 at 3.08 Å)"}, "shortest_distances_of_other_pairs_Å": {"Bi–Sb": 3.33, "Rb–Sb": 3.71, "Rb–Bi": 3.74, "Rb–Rb": 3.75}, "lowest_mixture_of_other_formulas": [{"formula": "Rb3BiSb2O6", "space_group": "P-3m1", "share_of_atoms": 0.75, "formation_energy_eV_per_atom": -1.586, "structure_is_by_analogy": true}, {"formula": "RbBiO2", "space_group": "C2/c", "share_of_atoms": 0.25, "formation_energy_eV_per_atom": -1.465, "structure_is_from": "the Materials Project"}], "energy_above_that_mixture_meV_per_atom": 7}, "structure": {"cell": {"a": 8.075, "b": 8.71, "c": 5.793, "beta": 123.8}, "sites": [["Rb", "2a", 0, 0, 0], ["Rb", "2b", 0, 0.2743, 0.5], ["Bi", "2a", 0, 0.5456, 0], ["Sb", "2b", 0, 0.734, 0.5], ["O", "4c", 0.1779, 0.5929, 0.4718], ["O", "4c", 0.1781, 0.6985, 0.9531]], "relaxed_in": "r²SCAN", "before_relaxation": {"source": "a calculated one from the Open Quantum Materials Database", "space_group": "C2", "cell": {"a": 7.986, "b": 8.554, "c": 5.794, "beta": 123.78}, "sites": [["Rb", "2a", 0, 0, 0], ["Rb", "2b", 0, 0.2781, 0.5], ["Bi", "2a", 0, 0.5433, 0], ["Sb", "2b", 0, 0.7385, 0.5], ["O", "4c", 0.1827, 0.5929, 0.4724], ["O", "4c", 0.1839, 0.701, 0.9539]]}}, "notes_on_the_results": {"notes": ["Through its 4 O, Bi shares edges with 2 Sb. Through its 4 O, Sb shares edges with 2 Bi. That count leaves out Rb.", "No moments survive from a start with parallel spins.", "The band gap is direct, at the zone-boundary point k = (0, 1, 0). Here k is in the reciprocal axes of the conventional cell.", "Without spin–orbit coupling, a wide gap in r²SCAN of an oxide of Bi is typically within about 10% of the measured edge of absorption."]}, "run_times": {"relaxation_and_ground_state": ["The learned potential PET-MAD, first guess at the structure, which DFT may not use (8 atoms): 14 s on 4 vCPUs (AMD EPYC).", "r²SCAN single point, 3 runs (8 atoms): from 11 s (36 k-points) to 47 s (252 k-points) on 4 vCPUs (Intel Xeon), summing to 88 s.", "r²SCAN relaxation (8 atoms, 60 k-points, 8 steps): 27 s on 4 vCPUs (Intel Xeon).", "r²SCAN single point with band energies, 3 runs (8 atoms, 60 k-points): from 16 s (bands at 10 k-points) to 26 s (bands at 25 k-points) on 4 vCPUs (Intel Xeon), summing to 68 s.", "r²SCAN+SOC single point with band energies (8 atoms, 36 k-points, bands at 10 k-points): 27 s on 4 vCPUs (Intel Xeon).", "r²SCAN+SOC single point with band energies (8 atoms, 36 k-points, with a search for the band edges over many further k-points): 30 s on 4 vCPUs (Intel Xeon).", "Together these used 17 vCPU-minutes."]}}